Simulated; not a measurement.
{"formula": "CaPdIO6", "space_group": "P-31c", "property": "magnetic ground state among collinear orders", "method": {"name": "r²SCAN", "program": "dft", "known_error": "On insulators without a U in our tests, it told rightly whether a magnet has a net moment or is an antiferromagnet in 124 of 135, missed measured ordered moments by 0.4 μB on average, and gave an order to 9 of 22 that really have none. Its competing phases and elements may have used any of our builds. Put on one zero, their energies agreed within 0.13 meV per atom in nine of ten, but about one magnetic run in fifty ended in another state."}, "notes": ["The moments are spins alone, and a site's is that within a sphere whose radius is about 0.4 of its atom's shortest bond.", "The values with spin–orbit coupling rest on a further run, with no atom moved and the spins started along c. All the others leave it out."], "caution": "Some of these results are doubtful; see the notes after them.", "structure": {"cell": {"a": 5.259, "c": 9.911}, "sites": [["Ca", "2b", 0, 0, 0], ["Pd", "2c", "1/3", "2/3", 0.25], ["I", "2d", "2/3", "1/3", 0.25], ["O", "12i", 0.0293, 0.3788, 0.6418]], "relaxed_in": "r²SCAN", "starting_structure": "a calculated one from the Alexandria database"}, "values": {"magnetic_order": "antiferromagnetic", "kind_of_order_is_decided_in_this_method": true, "net_moment_μB_per_formula_unit": 0.0, "site_moments_μB": {"Pd": [0.56, -0.56], "O": [0.08, -0.08, 0.03, -0.03]}, "with_spin_orbit": {"sizes_of_spin_moments_μB": {"Pd": 0.56}}, "without_it_on_the_same_k_points": {"sizes_of_spin_moments_μB": {"Pd": 0.56}}, "list_of_orders_from_another_structure_or_filling": [{"order": "the ground state's order (spins opposed in none of the Pd–Pd pairs at 5.19 Å, all at 5.29 Å and none at 5.76 Å)", "energy_meV_per_magnetic_atom": -3.5}, {"order": "spins opposed in none of the Pd–Pd pairs at 5.19 Å, all at 5.29 Å and all at 5.76 Å", "energy_meV_per_magnetic_atom": -3.4}, {"order": "spins opposed in all of the Pd–Pd pairs at 5.19 Å, half at 5.29 Å and half at 5.76 Å", "energy_meV_per_magnetic_atom": -1.6}, {"order": "spins opposed in all of the Pd–Pd pairs at 5.19 Å, half at 5.29 Å and none at 5.76 Å", "energy_meV_per_magnetic_atom": -1.5}, {"order": "parallel spins", "energy_meV_per_magnetic_atom": 0}]}, "ground_state": {"method": "r²SCAN", "program": "dft", "energy_above_hull_meV_per_atom": 29}, "notes_on_the_results": {"notes": ["By their coarse meshes of k-points, the list's energies can be several meV off.", "The runs in the list of orders had another structure, spin state or filling of the orbitals than the ground state, so their energies don't measure the coupling of its spins.", "Spins are opposed in 2/3 of the Pd–Pd pairs at 5.26 Å and in 1/3 at 5.81 Å. The spins form (100) layers 1.5 to 3.0 Å apart, two up and two down.", "This is the lowest state found from 15 collinear starts. The list's distances and energies, per Pd, are from rougher runs with fewer k-points, on one structure close to the final one. With the two compared states relaxed and with the full k-points, this state lies 3.5 meV per Pd below parallel spins. The list leaves out further states, from 0.0 up.", "Parallel spins gain 153 meV per Pd on leaving the crystal's symmetry, under which the electrons share a degenerate level's orbitals equally. That comes from filling some of those orbitals rather than others, together with the distortion, and mostly from the filling if the atoms hardly move. The comparison of the orders allows for it.", "A distortion to a lower symmetry strains the crystal by up to 1.7% and shifts atoms by up to 0.07 Å, which is averaged out in the structure that is given. Before that averaging, Pd has 6 O (2 at 1.99, 2 at 2.12 and 2 at 2.17 Å).", "Without a U, the gap in r²SCAN of a compound with moments on an open d shell can be several times too narrow."]}}